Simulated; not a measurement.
{"formula": "La2MgZn2", "space_group": "P4/mbm", "property": "Bader charges", "method": {"name": "r²SCAN, with Bader's analysis of the density", "program": "our DFT code", "known_error": "In our tests on over 100 crystals, our DFT code's and VASP's mean charges of an element differed by 0.01 e in the median, and by about 0.3 e at most, in perchlorates, where our DFT code's match a calculation with all the electrons."}, "notes": ["A Bader charge is not an oxidation state: in a salt it's usually smaller, and in an alloy it also counts how the atoms share the space.", "Our own script averages the atoms' charges, and gives any maximum of the density on a bond between two like atoms of a non-metal or metalloid to those atoms.", "Electrons between the atoms, as in an electride, count as an atom's unless the density has a maximum there."], "caution": "The crystal's structure or ground state is in some doubt; see the notes after the results.", "values": {"mean_charges_e": {"La": 1.16, "Mg": 0.64, "Zn": -1.48}, "mean_basin_volumes_Å3": {"La": 27.0, "Mg": 19.0, "Zn": 31.1}}, "structure": {"cell": {"a": 8.157, "c": 4.059}, "sites": [["La", "4g", 0.1698, 0.6698, 0], ["Mg", "2b", 0, 0, 0.5], ["Zn", "4h", 0.3746, 0.8746, 0.5]], "relaxed_in": "r²SCAN", "starting_structure": "a calculated one from the Alexandria database"}, "ground_state": {"method": "r²SCAN", "program": "our DFT code", "energy_above_hull_meV_per_atom": 43, "magnetic_order": "ferromagnetic", "kind_of_order_is_decided_in_this_method": false}, "notes_on_the_results": {"notes": ["The remaining notes are on the crystal's structure and ground state.", "DFT often gives a metal weak moments that the real one lacks, so this one's may not be real."]}, "run_times": {"this_property": ["Our DFT code, r²SCAN single point with Bader charges (10 atoms, 350 k-points, spin-polarised): 74 s on 16 vCPUs (Intel Xeon)."]}}